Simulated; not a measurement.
{"guest": "H", "face": "tetragonal MoSi₂(112)", "about": "H in place of Si, from the face inwards. That bears on whether it gathers at the face of a growing film of MoSi2, or is buried in it. The face was cut from the crystal with a = 3.22, c = 7.87 Å, with Si outermost. Its outer atoms shift off their symmetric places, in patterns that lie within 0.02 eV a cell of one another.", "method": "Plane-wave PAW DFT in VASP 6.6.1, with its usual datasets at 450 eV. rev-vdW-DF2 made the structures, from the proposals of the learned potential PET-MAD. RPBE, BEEF-vdW and r²SCAN+rVV10 are single points on those, with all lengths scaled to each one's own lattice. The face is an ideal one, in a small cell with no other defect, and energies are electronic unless they say otherwise. The slab is Mo20Si48, 10.3 Å thick with its lowest 20 atoms held, in a cell of 0.83 nm² by 24 Å. Its k-mesh is 3×2 shifted for structures and 4×4 shifted for energies, which are extrapolated from a Gaussian smearing of 0.2 eV, and have a dipole correction. The slab's runs have no spin, and each state was tested for a magnet from one start in rev-vdW-DF2. As the clean slab relaxed, an atom moved by 0.34 Å from the ideal cut. Against rev-vdW-DF2's, lengths are +0.5% in RPBE, +0.0% in BEEF-vdW, -0.5% in r²SCAN+rVV10. The guest is counted from ½ H2, in the gas, and the atom that it replaces from solid Si, which needn't be in equilibrium with this compound.", "search": "One Si atom was replaced in each of 4 of its planes. At each site, PET-MAD relaxed 32 starts up to 1.5 Å off the site, and DFT the lowest one or two that stayed within 2.4 Å of it and left the other atoms on theirs. Any structure in which whole planes of the film had slid was set aside, even if lower, since these values are for the unfaulted film. The guest may be lower between the atoms, on top of the face, or where a neighbour has filled the site, none of which is sought here, and nor is any barrier.", "known_errors": ["Our check against measurements, mostly quoted ones, had only lone atoms in pure metals, with no halogen and only two on a lattice site. It added the interstitials' zero-point energies. For the deepest H's energy against the enthalpy of solution in the bulk, in 14 cases (H), rev-vdW-DF2 was off by a mean 0.11 eV (24% of their mean size), and by 21% in the changes between them, which met our mark. The first figure is 42% in RPBE, 52% in BEEF-vdW and 23% in r²SCAN+rVV10. For the face's state against the deepest, beside the enthalpy of segregation, in 15 cases (C, S, Si and H), rev-vdW-DF2 was off by a mean 0.29 eV (23% of their mean size), and by 56% in the changes between them, which missed our mark. The first figure is 25% in RPBE, 25% in BEEF-vdW and 30% in r²SCAN+rVV10. Those on a lattice site were off by 0.70 eV (50%) and 0.75 eV (79%), against measurements that we had marked beforehand as weak.", "In random samples, the differences between a case's states and tops moved by a mean 0.01 eV (1% of their mean size) and at most 0.10 eV, in 174 cases, with two more k-points each way in rev-vdW-DF2. Lone atoms' formation energies then moved by a mean 0.01 eV (1% of their mean size) and at most 0.14 eV, in 171 cases. The Bader charges' grid wasn't tested.", "Our DFT code, a second code with its own datasets, differed on the energies between states and tops by a mean 0.02 eV (1% of their mean size) and at most 0.14 eV, in 122 cases, and in r²SCAN+rVV10 by a mean 0.02 eV (1% of their mean size) and at most 0.15 eV, in 122 cases. It didn't repeat the formation energies.", "On lattice sites, a larger slab moved those differences in rev-vdW-DF2 by a mean 0.11 eV (13% of their mean size) and at most 0.53 eV, in 18 cases, and the formation energies by a mean 0.09 eV (5% of their mean size) and at most 0.59 eV, in 20 cases.", "Between the atoms, a larger slab moved those differences in rev-vdW-DF2 by a mean 0.08 eV (4% of their mean size) and at most 0.37 eV, in 9 cases, and the formation energies by a mean 0.05 eV (4% of their mean size) and at most 0.20 eV, in 9 cases.", "With three times the starts, on the same potential, 1 of 119 states and 1 of 15 tops were new or over 0.05 eV lower."], "sites": [{"site_under_the_outermost_atoms_Å": 0.0, "the_guest_lies": "at the side of the vacancy, whose own cost these energies include", "formation_energy_eV": {"rev-vdW-DF2": 0.54, "RPBE": 0.56, "BEEF-vdW": 0.61, "r²SCAN+rVV10": 0.48, "range": "0.13 eV, 24% of their mean size", "signs": "agree"}, "energy_over_that_at_4.4_Å_eV": {"rev-vdW-DF2": -1.84, "RPBE": -1.88, "BEEF-vdW": -2.02, "r²SCAN+rVV10": -1.95, "range": "0.18 eV, 9% of their mean size", "signs": "agree"}, "in_rev-vdW-DF2": {"move_off_the_site_Å": 2.0, "height_over_the_clean_face's_outermost_atoms_Å": 0.26, "nearest_neighbours_Å": {"Si": [1.64], "Mo": [1.92]}, "bader_charge_e": -0.53, "largest_move_of_a_film_atom_Å": 0.65, "it_and_its_neighbours_Å": "H 0.00 0.00 0.26; Si 1.39 -0.42 -0.50; Mo -1.01 0.80 -1.17"}}, {"site_under_the_outermost_atoms_Å": 0.5, "the_guest_lies": "at the side of the vacancy, whose own cost these energies include", "formation_energy_eV": {"rev-vdW-DF2": 0.82, "RPBE": 0.88, "BEEF-vdW": 0.89, "r²SCAN+rVV10": 0.76, "range": "0.13 eV, 16% of their mean size", "signs": "agree"}, "energy_over_that_at_4.4_Å_eV": {"rev-vdW-DF2": -1.55, "RPBE": -1.56, "BEEF-vdW": -1.74, "r²SCAN+rVV10": -1.67, "range": "0.19 eV, 12% of their mean size", "signs": "agree"}, "in_rev-vdW-DF2": {"move_off_the_site_Å": 1.61, "height_over_the_clean_face's_outermost_atoms_Å": 0.21, "nearest_neighbours_Å": {"Si": [1.7], "Mo": [1.91]}, "bader_charge_e": -0.49, "largest_move_of_a_film_atom_Å": 0.15, "it_and_its_neighbours_Å": "H 0.00 0.00 0.21; Si -1.08 -1.29 -0.03; Mo -0.84 1.02 -1.16"}}, {"site_under_the_outermost_atoms_Å": 2.5, "the_guest_lies": "at the side of the vacancy, whose own cost these energies include", "formation_energy_eV": {"rev-vdW-DF2": 1.69, "RPBE": 1.78, "BEEF-vdW": 1.95, "r²SCAN+rVV10": 1.76, "range": "0.26 eV, 14% of their mean size", "signs": "agree"}, "energy_over_that_at_4.4_Å_eV": {"rev-vdW-DF2": -0.68, "RPBE": -0.66, "BEEF-vdW": -0.68, "r²SCAN+rVV10": -0.66, "range": "0.02 eV, 3% of their mean size", "signs": "agree"}, "in_rev-vdW-DF2": {"move_off_the_site_Å": 1.11, "height_over_the_clean_face's_outermost_atoms_Å": -3.34, "nearest_neighbours_Å": {"Mo": [1.86, 1.92], "Si": [2.24, 2.3]}, "bader_charge_e": -0.29, "largest_move_of_a_film_atom_Å": 0.97, "it_and_its_neighbours_Å": "H 0.00 0.00 -3.34; Mo -0.70 -0.07 -5.06; Mo 1.57 1.08 -3.07; Si 1.58 -1.20 -4.37; Si -0.73 2.15 -3.67"}}, {"site_under_the_outermost_atoms_Å": 4.4, "the_guest_lies": "at the side of the vacancy, whose own cost these energies include", "formation_energy_eV": {"rev-vdW-DF2": 2.37, "RPBE": 2.44, "BEEF-vdW": 2.63, "r²SCAN+rVV10": 2.43, "range": "0.26 eV, 11% of their mean size", "signs": "agree"}, "in_rev-vdW-DF2": {"move_off_the_site_Å": 0.88, "height_over_the_clean_face's_outermost_atoms_Å": -4.01, "nearest_neighbours_Å": {"Mo": [1.77], "Si": [2.19]}, "bader_charge_e": -0.27, "largest_move_of_a_film_atom_Å": 0.15, "it_and_its_neighbours_Å": "H 0.00 0.00 -4.01; Mo -0.03 -1.50 -3.06; Si -0.02 -1.43 -5.67"}}], "doubts": ["Some of these results are doubtful; see the notes after them."], "notes_on_the_results": {"doubts": ["The state at 2.5 Å isn't the lowest that was found. A structure with one of the film's atoms moved by over 1.5 Å lies 0.15 eV lower, in rev-vdW-DF2 on the structures' mesh, and such structures weren't sought for themselves."]}, "run_times": ["rev-vdW-DF2 single points on a crystal at several volumes in VASP, 2 runs (2 to 3 atoms): 395 to 444 s each on 16 vCPUs (AMD EPYC).", "RPBE single points on a crystal at several volumes in VASP, 2 runs (2 to 3 atoms): 23 to 72 s each on 16 vCPUs (AMD EPYC).", "BEEF-vdW single points on a crystal at several volumes in VASP, 2 runs (2 to 3 atoms): 395 to 454 s each on 16 vCPUs (AMD EPYC).", "r²SCAN+rVV10 single points on a crystal at several volumes in VASP, 2 runs (2 to 3 atoms): 367 to 568 s each on 16 vCPUs (AMD EPYC).", "a search with the learned potential PET-MAD, 5 runs (68 atoms): 55 to 84 s each on 16 vCPUs (AMD EPYC, Intel Xeon).", "rev-vdW-DF2 relaxation of a slab in VASP, with the learned potential PET-MAD choosing the steps, 10 runs (68 atoms): 519 to 2,029 s each on 16 vCPUs (AMD EPYC, Intel Xeon).", "rev-vdW-DF2 single point on a slab in VASP, with Bader's charges by critic2, 5 runs (68 atoms): 489 to 701 s each on 16 vCPUs (AMD EPYC, Intel Xeon).", "RPBE, BEEF-vdW and r²SCAN+rVV10 single points on a slab in VASP, 5 runs (68 atoms): 1,910 to 4,022 s each on 16 vCPUs (AMD EPYC, Intel Xeon).", "rev-vdW-DF2 test for spin in VASP, 5 runs (68 atoms): 900 to 1,424 s each on 16 vCPUs (AMD EPYC, Intel Xeon).", "rev-vdW-DF2 relaxation of a molecule, and its single points in four functionals, in VASP (2 atoms): 132 s on 16 vCPUs (AMD EPYC)."]}